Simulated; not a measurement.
{"formula": "Sm2O2Te", "space_group": "I4/mmm", "property": "electric field gradients and quadrupole couplings", "method": {"name": "r²SCAN", "program": "our DFT code", "known_error": "In our tests on 74 crystals, 83 quadrupole couplings of various elements lay typically 10% from the measured ones, and within 25% four times in five, though small ones can be far off."}, "notes": ["The gradients are for atoms at rest. Vzz is the tensor's principal value of largest size. A coupling is the size of eQVzz/h, for the isotope's tabulated quadrupole moment Q (Stone, IAEA, INDC(NDS)-0833, 2021).", "Spin–orbit coupling is left out, which can move the gradients at and beside Te. In our tests it moved some heavy elements' by next to nothing, and Bi's in Bi₂Se₃ by over half.", "Any hyperfine field from the 4f moments of Sm is left out.", "The remaining notes are on the crystal's structure and ground state.", "Sm is calculated as trivalent, with its 4f electrons held in the core, so their moment and levels are left out. Its PAW file is pslibrary's, regenerated with an added f projector that was set by agreement with VASP.", "Sm's empty 4f level may really lie below the conduction band, and narrow the gap.", "The gap in r²SCAN is typically 20 to 30% too narrow, by our tests.", "The ground state's values with spin–orbit coupling are our DFT code's without it, plus the changes that VASP finds in r²SCAN, since our DFT code can't add it with our PAW files that hold 4f electrons in the core."], "values": {"sites": {"Sm": {"Vzz_1e21_V_per_m2": null}, "O": {"Vzz_1e21_V_per_m2": 0.77, "asymmetry": 0.0, "Vzz_axis": "along c", "isotope": "17O", "quadrupole_coupling_size_MHz": 0.474, "highest_NQR_line_MHz": 0.142}, "Te": {"Vzz_1e21_V_per_m2": -2.18, "asymmetry": 0.0}}}, "structure": {"cell": {"a": 4.003, "c": 12.748}, "sites": [["Sm", "4e", 0, 0, 0.339], ["O", "4d", 0, 0.5, 0.25], ["Te", "2a", 0, 0, 0]], "relaxed_in": "r²SCAN", "starting_structure": "a measured one from the Crystallography Open Database"}, "ground_state": {"method": "r²SCAN", "program": "our DFT code", "energy_above_hull_meV_per_atom": 0, "magnetic_order_without_4f_moments": "none"}, "notes_on_the_results": {"notes": ["In 10²¹ V/m², Vzz comes out as +12.6 (asymmetry 0.00) at Sm. That isn't given as a value, since the 4f electrons are frozen as a round shell, which leaves out their own gradient.", "By Löwdin's projections, O's p orbital along the axis of Vzz holds 1.66 electrons, and the two across it 1.65 each on average. These counts move charge from anions to cations, so they compare only between sites with like neighbours, and to about 0.03 electron. In our tests an imbalance of under 0.2 electron followed the gradient poorly."]}, "run_times": {"this_property": ["Our DFT code, r²SCAN single point with electric field gradients (5 atoms, 400 k-points): 5 s on 4 vCPUs (AMD EPYC).", "Our DFT code, r²SCAN single point (5 atoms, 400 k-points): 8 s on 4 vCPUs (AMD EPYC).", "Together these used 52 vCPU-seconds."]}}